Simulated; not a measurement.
{"formula": "CaAl2", "space_group": "Fd-3m", "property": "the elastic constants, and the bulk, shear and Young's moduli", "method": {"name": "small strains, starting from the crystal as relaxed in SCAN", "program": "VASP 6.6.1", "run_in": "SCAN", "as_run": ["VASP strained the relaxed crystal, in SCAN."], "in_general": "The cell is strained slightly along each independent direction, its atoms are relaxed, and the elastic constants are read from the stresses, in the ground state's own method and magnetic order. The moduli are Hill's means for a dense polycrystal at 0 K. They say how a perfect crystal gives at first, and nothing of when it yields or breaks. Our DFT code, VASP or ABINIT gives the forces and stresses, and our own scripts fit the constants to them. Outside our DFT code they also relax the atoms, and they correct VASP's stress for its cutoff."}, "notes": ["VASP strained the relaxed crystal, in SCAN."], "structure": {"origin_choice": 2, "cell": {"a": 7.969}, "sites": [["Ca", "8a", 0.125, 0.125, 0.125], ["Al", "16d", 0.5, 0.5, 0.5]], "relaxed_in": "SCAN", "starting_structure": "a measured one from the Crystallography Open Database"}, "values": {"bulk_modulus_in_GPa": 60, "shear_modulus_in_GPa": 43, "Young's_modulus_in_GPa": 104}, "notes_on_the_results": {"notes": ["Elastic constants in GPa (atoms relaxed under strains of about 2%): C₁₁ = 122, C₁₂ = 29.5, C₄₄ = 40.8.", "A polycrystal, by Hill's mean: bulk modulus 60.3 GPa, shear modulus 42.9 GPa, Young's modulus 104 GPa, Poisson's ratio 0.21."]}, "run_times": {"this_calculation": ["The learned potential PET-OMat, finite-difference Hessian to precondition DFT's relaxation, 2 runs (6 atoms): 9 s each on 4 vCPUs (AMD EPYC).", "VASP, SCAN relaxation in a fixed cell for the elastic constants, 2 runs (6 atoms, 12×12×12 k-mesh, 2 steps): 4.0 to 4.7 min each on 16 vCPUs.", "Together these used 2.3 vCPU-hours."]}}